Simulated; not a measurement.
{"formula": "CeO2", "space_group": "Fm-3m", "property": "the electronic and static permittivities, Born charges and optical vibrations at Γ", "method": {"name": "the dielectric response, starting from the crystal as relaxed in r²SCAN0", "program": "our DFT code", "run_in": "r²SCAN0", "as_run": ["Our DFT code calculated the response to a field and the vibrations at Γ by perturbation theory in r²SCAN0, for the relaxed crystal."], "by_quantity": ["birefringence: r²SCAN0, of the electrons alone, at long wavelengths; in size", "refractive index: r²SCAN0, of the electrons alone, at long wavelengths"], "in_general": "Perturbation theory gives the electronic permittivity and, except in most magnets, the Born charges. Where it can't take the ground state's functional, another stands in. Harmonic vibrations give the ions' part. Against measurements, r²SCAN's electronic permittivity was typically 5% off (HSE06's 2%), at worst 31% high or 66% low, and the top frequency 3%. Across 120 crystals, r²SCAN's static permittivity was typically 4% off below 20, and 21% above. Our DFT code gives the electrons' response and force constants. A repeat uses VASP. Our own scripts take slopes where runs give only forces or Berry phases, impose symmetry and sum rules, find the modes, and apply Gonze and Lee's formulas."}, "notes": ["Our DFT code calculated the response to a field and the vibrations at Γ by perturbation theory in r²SCAN0, for the relaxed crystal."], "structure": {"cell": {"a": 5.389}, "sites": [["Ce", "4a", 0, 0, 0], ["O", "8c", 0.25, 0.25, 0.25]], "relaxed_in": "r²SCAN0", "starting_structure": "a measured one from the Crystallography Open Database"}, "values": {"electronic_permittivity": 5.34, "static_permittivity": 26.4, "refractive_index": 2.31, "birefringence": 0, "lowest_optical_vibration_at_Γ_in_cm⁻¹": 272, "highest_vibration_at_Γ_without_the_longitudinal_shift_in_cm⁻¹": 462, "highest_vibration_at_Γ_with_the_longitudinal_shift_in_cm⁻¹": 605}, "notes_on_the_results": {"notes": ["Electronic permittivity ε∞, with the ions held: 5.34. Well below the gap and above the vibrations, the mean gives a refractive index of 2.310.", "Born charges in e, as means over directions: Ce +5.68, O −2.84.", "Static permittivity, with the ions free and the cell held: 26.4. The ions' part comes from the vibration at 272 cm⁻¹, whose kinetic energy is 81% O and 19% Ce.", "Optical vibrations at Γ, without the longitudinal shift, in cm⁻¹: 272* (×3), 462 (×3). Those marked * are infrared-active. The lowest one's kinetic energy is 81% O and 19% Ce, and the highest one's 100% O. With the field that a long polar wave brings, the highest frequency in any direction is 605 cm⁻¹, and that vibration's kinetic energy is 81% O and 19% Ce."]}, "run_times": {"this_calculation": ["Our DFT code, r²SCAN0 DFPT Γ-point phonons with their ground state (3 atoms, 7×7×7 k-mesh): 31 s on 16 vCPUs (AMD EPYC).", "Our DFT code, r²SCAN0 single point (3 atoms, 5×5×5 k-mesh): 4 s on 16 vCPUs (AMD EPYC).", "Our DFT code, r²SCAN0 DFPT permittivity and Born charges with their ground state (3 atoms, 5×5×5 k-mesh): 28 s on 16 vCPUs (Intel Xeon).", "Together these used 17 vCPU-minutes."]}}